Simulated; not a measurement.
{"formula": "BaZn3P3", "space_group": "Pm-3n", "property": "optical response and colour of a metal", "method": {"name": "r²SCAN", "program": "dft", "known_error": "In our tests on 21 metals, its reflectance near 633 nm missed the measured one by 4 percentage points in the median, but by 19 to 28 in copper, TiN and AuAl₂, and in an earlier test by 38 in VN."}, "notes": ["The spectrum is that of independent particles, without local fields or spin–orbit coupling. The free electrons' damping isn't calculated, but taken as 0.1 eV. The transitions between bands are smeared by 0.1 eV, and their lifetimes, which would smooth peaks and dips, are left out.", "A reflectance is a flat surface's at normal incidence, and the colour is that of its mirror reflection in daylight. They and ε are means over polarisations. The film is free-standing and has that mean ε, and the sunlight is AM1.5G. The sphere is far smaller than the wavelength, and a value for a range is a mean over photon energy.", "The lowest plasmon is taken as the first energy at which ε₁ rises through zero with an ε₂ under 2, or under 5 if that zero is sharp. The strongest peak of energy loss can lie far higher."], "structure": {"cell": {"a": 6.692}, "sites": [["Ba", "2a", 0, 0, 0], ["Zn", "6c", 0.25, 0, 0.5], ["P", "6d", 0.25, 0.5, 0]], "relaxed_in": "r²SCAN", "starting_structure": "a calculated one from the Alexandria database"}, "values": {"unscreened_plasma_energy_of_free_electrons_eV": 3.63, "lowest_plasmon_eV": 1.45, "interband_onset_eV": null, "width_of_clear_window_above_plasmon_eV": 0.0, "reflectance_percent": {"450 nm": 33, "550 nm": 25, "633 nm": 20, "650 nm": 18}, "permittivity_at_633_nm": {"ε1": 6.3, "ε2": 1.6}, "interband_ε2": {"0.5 eV": 15, "0.75 eV": 9.5, "1 eV": 11, "1.25 eV": 3.7, "1.5 eV": 1.7, "2 eV": 1.5, "3 eV": 7.3, "5 eV": 7.4}, "colour_CIELAB": {"L*": 57, "a*": -2, "b*": -12, "C*": 12}, "sunlight_absorbed_by_an_opaque_piece_percent": 63, "daylight_through_a_10_nm_film_percent": 69, "absorption_of_a_small_sphere_in_water_um2_per_um3": {"400 to 700 nm": 4.3, "700 to 1350 nm": 16}, "mean_interband_ε2_from_800_to_2500_nm": 7.8}, "ground_state": {"method": "r²SCAN", "program": "dft", "energy_above_hull_meV_per_atom": 58, "magnetic_order": "none"}, "notes_on_the_results": {"notes": ["With the transitions between bands, the lowest plasmon lies at 1.45 eV, where the mean ε₁ rises through zero and ε₂, with the free electrons' part, is 2.4. With such a loss a zero counts only if its width is under a fifth of its energy, and this one's width is 0.26 eV, which depends on the assumed damping.", "Up to 8 eV, the mean ε₂ of the transitions between bands has local peaks of 15 at 0.6 eV and 20 at 3.4 eV. It is already over 1 at 0.3 eV, the lowest energy that is looked at, so no onset is given. It is over 1 at the plasmon, so no clear window, in which it would stay under 1, opens there.", "Between 0.5 and 5 eV, a small sphere of it in water absorbs with its most prominent peak at 1.32 eV, where its cross-section for each volume is 39 μm² per μm³ and ε is −2.6 + 3.4i. By 5 eV that cross-section has risen further, to 72. The sphere's plasmon needs ε₁ near −3.5 and a small ε₂."]}, "run_times": {"this_property": ["r²SCAN single point with independent-particle optics (14 atoms, 256 k-points, 157 bands, k·p interpolation between the k-points): 76 s on 4 vCPUs (Intel Xeon)."]}}